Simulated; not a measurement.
{"material": "amorphous Si₅₉Al₄₁ oxynitride with 38% N", "family": "silicate glasses and oxynitrides", "design": {"base": "Si", "second": "Al", "second_percent": 41, "third": null, "third_percent": 0, "fourth": null, "fourth_percent": 0, "nitrogen": 38}, "nominal_atomic_percent": {"Al": 16.35, "N": 22.85, "O": 37.28, "Si": 23.52}, "method": "One cell of this glass, which learned potentials quenched from the melt and DFT then relaxed. One cell's values scatter about the glass's. Springs kept the hot anions from pairing. So fast a quench leaves more disorder than a real glass has, and the composition may really crystallise or unmix. VASP then calculated the cells in r²SCAN+rVV10 at one k-point, without spin. A cell counts as relaxed if no force is over 0.15 eV/Å. A learned potential proposes how the ions follow a strain or a field, and directions in which it slides are pinned. That can leave one cell's modulus a fifth too high. The moduli are Voigt's averages, an upper bound. Neighbours are counted within 1.32 times the cation's usual distance to its three nearest anions, and their means are over the cations. The mean bond length averages each kind of bond's median. The formation energy is from the elements' crystals and molecules, whose runs had their own cutoff and k-meshes, with no correction. The electrons' responses are plain r²SCAN's. The spectrum is of independent electrons on a finer mesh, with the empty bands raised by HSE06's shift. Tauc's line is fitted where α is 30,000 to 200,000 per cm, and no gap is given where it ends well below the cells' lowest transitions. The index is at 633 nm, from ε∞ in a finite field, with that spectrum's dispersion.", "check_against_measurements": {"summary": "Against measurements on dense films and bulk glasses of oxides and oxynitrides, this method's mean error, and its root-mean-square error in a change, were: density 1% low and 5% (45 cases); Young's modulus 18% low and 21% (29 cases); index 1% high and 3% (34 cases); dielectric constant κ 3% low and 37% (76 cases); Tauc gap 13% low and 23% (31 cases, and 1 with no value). Over amorphous materials of all sorts, they were 1% high and 2% for 50 bond lengths, and 1% high and 13% for 53 coordination numbers. No formation energy or thermal conductivity was compared.", "properties": {"density": {"bar": "met", "least_change_taken_as_resolved": "12%"}, "Young's modulus": {"bar": "missed, with an error in a change of 21% (23% among films), against a bar of 11% and 64% for predicting no change", "least_change_taken_as_resolved": "26%"}, "refractive index": {"bar": "missed, with an error in a change of 4.1% among films, against a bar of 3.5% and 19% for predicting no change", "least_change_taken_as_resolved": "7%"}, "dielectric constant κ": {"bar": "missed, with an error in a change of 37% (45% among films), against a bar of 15% and 90% for predicting no change", "least_change_taken_as_resolved": "45%"}, "Tauc gap": {"bar": "missed, with an error in a change of 23%, against a bar of 9% and 39% for predicting no change", "least_change_taken_as_resolved": "26%"}, "mean bond length": {"bar": "missed, with an error in a change of 2.7% among films, against a bar of 2% and 22% for predicting no change", "least_change_taken_as_resolved": "4%"}, "mean coordination number": {"bar": "missed, with an error in a change of 13% (15% among films), against a bar of 10% and 69% for predicting no change", "least_change_taken_as_resolved": "17%"}}}, "atoms_in_the_cell": {"Al": 17, "N": 23, "O": 37, "Si": 23}, "density_g_per_cm3": 2.89, "youngs_modulus_gpa": 152.71, "mean_coordination": 4.125, "mean_bond_length_angstrom": 1.753, "formation_energy_ev_per_atom": -2.265, "bulk_modulus_gpa": 100.301, "shear_modulus_gpa": 61.268, "failures": [], "structure_from_the_learned_potential": {"cubic_cell_side_angstrom": 10.574, "positions_angstrom": {"Al": [[2.772, 1.125, 1.743], [8.511, 5.078, 5.957], [7.725, 7.727, 6.013], [4.996, 8.092, 1.714], [8.9, 4.602, 0.801], [7.123, 6.739, 3.357], [5.164, 9.056, 7.276], [4.137, 5.984, 7.57], [4.341, 9.397, 10.172], [8.143, 9.407, 3.721], [3.035, 10.051, 4.375], [3.644, 5.043, 4.878], [9.273, 7.857, 1.221], [9.571, 2.21, 9.818], [8.262, 10.292, 6.663], [8.961, 1.343, 1.732], [1.822, 4.493, 6.753]], "N": [[0.863, 5.506, 7.919], [3.593, 3.744, 3.653], [0.948, 8.293, 9.24], [9.218, 4.821, 9.56], [0.503, 2.836, 9.012], [8.576, 2.312, 3.496], [9.003, 9.016, 5.316], [3.244, 2.115, 8.301], [4.817, 7.712, 10.524], [1.119, 9.315, 4.014], [3.723, 4.436, 6.664], [9.891, 4.406, 4.948], [1.045, 2.595, 3.876], [3.721, 0.896, 3.28], [9.224, 9.974, 8.221], [7.12, 1.707, 1.45], [0.613, 8.392, 6.795], [7.63, 4.187, 7.265], [5.642, 2.361, 8.01], [6.12, 2.683, 3.889], [1.19, 5.022, 2.74], [7.602, 1.438, 6.234], [4.567, 10.163, 8.559]], "O": [[2.223, 0.471, 5.608], [1.946, 7.072, 0.972], [4.767, 1.326, 10.548], [9.392, 10.358, 2.702], [4.026, 8.567, 3.232], [4.562, 5.363, 9.135], [4.277, 9.123, 5.629], [8.282, 7.931, 2.66], [0.273, 8.797, 1.329], [6.994, 10.571, 9.946], [2.407, 2.794, 1.444], [7.013, 0.097, 3.973], [5.741, 6.715, 2.41], [7.032, 6.125, 9.515], [5.373, 7.313, 7.834], [9.88, 6.169, 1.287], [4.358, 2.055, 5.668], [8.494, 6.509, 7.231], [4.503, 6.527, 5.043], [2.729, 9.606, 0.406], [1.145, 0.54, 1.89], [10.19, 1.511, 5.456], [9.432, 0.576, 0.085], [6.902, 9.113, 6.868], [10.532, 6.965, 4.475], [2.854, 7.12, 7.464], [9.52, 2.928, 0.926], [6.482, 8.158, 4.468], [7.685, 6.167, 4.898], [1.476, 2.716, 6.615], [5.395, 9.855, 1.214], [7.589, 4.502, 2.024], [1.139, 4.863, 10.568], [8.541, 8.594, 10.475], [8.197, 2.084, 8.817], [1.858, 5.36, 5.207], [1.156, 0.329, 8.169]], "Si": [[1.317, 7.203, 7.867], [4.618, 1.253, 8.869], [0.498, 5.466, 4.279], [0.982, 5.801, 1.259], [0.424, 9.92, 2.621], [7.264, 1.556, 4.588], [6.147, 0.639, 0.627], [4.42, 2.279, 4.037], [9.956, 2.791, 4.379], [8.045, 5.393, 8.454], [1.255, 1.657, 5.304], [0.305, 4.531, 9.205], [1.566, 8.48, 0.236], [0.286, 9.506, 8.098], [1.595, 1.888, 8.173], [2.106, 3.513, 2.848], [8.523, 10.041, 9.77], [4.839, 8.014, 4.535], [5.477, 6.641, 9.463], [4.276, 2.854, 7.089], [7.175, 3.001, 2.573], [7.293, 2.522, 7.571], [0.098, 8.483, 5.162]]}}, "structure_relaxed_by_dft": {"cubic_cell_side_angstrom": 10.507, "positions_angstrom": {"Al": [[2.671, 0.992, 1.673], [8.442, 5.053, 5.919], [7.616, 7.674, 5.946], [4.963, 8.01, 1.754], [8.905, 4.633, 0.807], [7.164, 6.313, 3.136], [5.119, 9.024, 7.223], [4.185, 5.978, 7.392], [4.353, 9.406, 10.174], [7.911, 9.212, 3.696], [3.024, 9.952, 4.347], [3.657, 4.993, 4.798], [9.204, 7.835, 1.2], [9.519, 2.229, 9.782], [8.228, 10.22, 6.593], [8.952, 1.324, 1.743], [1.85, 4.484, 6.696]], "N": [[0.856, 5.504, 7.827], [3.598, 3.712, 3.557], [1.023, 8.279, 9.192], [9.161, 4.842, 9.503], [0.499, 2.86, 8.961], [8.544, 2.291, 3.469], [8.916, 8.939, 5.257], [3.23, 2.121, 8.261], [4.748, 7.683, 10.496], [1.083, 9.261, 3.987], [3.734, 4.386, 6.576], [9.835, 4.365, 4.933], [1.067, 2.577, 3.87], [3.656, 0.86, 3.228], [9.185, 9.931, 8.153], [7.094, 1.788, 1.401], [0.612, 8.357, 6.748], [7.547, 4.177, 7.233], [5.615, 2.32, 7.967], [6.086, 2.689, 3.867], [1.185, 4.963, 2.694], [7.574, 1.443, 6.192], [4.49, 10.084, 8.517]], "O": [[2.233, 0.424, 5.608], [1.999, 7.094, 1.029], [4.702, 1.236, 0.002], [9.198, 10.187, 2.658], [3.962, 8.485, 3.236], [4.472, 5.351, 9.013], [4.254, 9.051, 5.59], [8.14, 7.747, 2.58], [0.262, 8.768, 1.307], [6.944, 0.014, 9.896], [2.379, 2.696, 1.381], [6.921, 0.103, 3.927], [5.597, 6.624, 2.556], [6.935, 6.065, 9.513], [5.38, 7.294, 7.794], [9.867, 6.171, 1.275], [4.336, 2.011, 5.608], [8.39, 6.494, 7.177], [4.517, 6.469, 5.137], [2.71, 9.696, 0.521], [0.96, 0.617, 1.924], [10.147, 1.459, 5.435], [9.38, 0.591, 0.086], [6.851, 9.094, 6.837], [10.453, 6.907, 4.428], [2.872, 7.091, 7.355], [9.47, 2.958, 0.956], [6.464, 8.161, 4.471], [7.584, 6.074, 4.82], [1.483, 2.711, 6.574], [5.447, 9.769, 1.288], [7.596, 4.62, 2.134], [1.181, 4.913, 10.459], [8.494, 8.537, 10.36], [8.162, 2.082, 8.776], [1.88, 5.333, 5.14], [1.165, 0.351, 8.159]], "Si": [[1.352, 7.185, 7.799], [4.578, 1.232, 8.818], [0.505, 5.413, 4.237], [1.034, 5.805, 1.25], [0.327, 9.86, 2.633], [7.21, 1.537, 4.561], [6.127, 0.651, 0.668], [4.382, 2.233, 3.967], [9.916, 2.753, 4.376], [7.957, 5.385, 8.416], [1.283, 1.619, 5.279], [0.31, 4.554, 9.124], [1.588, 8.487, 0.272], [0.309, 9.465, 8.051], [1.584, 1.909, 8.132], [2.103, 3.448, 2.777], [8.473, 9.999, 9.684], [4.85, 7.928, 4.504], [5.382, 6.611, 9.41], [4.262, 2.819, 7.029], [7.16, 3.01, 2.583], [7.257, 2.508, 7.53], [0.069, 8.424, 5.122]]}}, "run_times": ["melt and quench on the learned potential PET-MAD-S 1.6 (with VASP's single points, to correct its pressure), 6 runs (98 to 103 atoms): 3,470 to 6,660 s each on 4 vCPUs (AMD EPYC, Intel Xeon).", "r²SCAN+rVV10 relaxation in VASP, 6 runs (98 to 103 atoms): 245 to 435 s each on 16 vCPUs (AMD EPYC, Intel Xeon).", "r²SCAN response to a field in VASP, 4 runs (98 to 103 atoms): 408 to 791 s each on 16 vCPUs (AMD EPYC, Intel Xeon).", "r²SCAN+rVV10 force constants in VASP, 4 runs (98 to 103 atoms): 417 to 1,457 s each on 16 vCPUs (AMD EPYC).", "r²SCAN+rVV10 elastic constants in VASP, 6 runs (98 to 103 atoms): 491 to 799 s each on 16 vCPUs (AMD EPYC, Intel Xeon).", "HSE06 levels in VASP, 4 runs (98 to 103 atoms): 89 to 153 s each on 16 vCPUs (AMD EPYC, Intel Xeon).", "r²SCAN optical spectrum in VASP, 4 runs (98 to 103 atoms): 391 to 631 s each on 16 vCPUs (AMD EPYC, Intel Xeon)."]}